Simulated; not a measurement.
{"formula": "NaZn2(HPO4)(PO4)", "space_group": "P-1", "property": "dielectric response", "method": {"name": "r²SCAN perturbation theory, at 0 K", "program": "dft"}, "notes": ["Harmonic stretches of bonds to H lie several per cent above the real ones.", "Any group that turns in the real crystal, and would add to the static permittivity, is held here in one orientation.", "The indices and the reflectance, at normal incidence, hold well below the gap and above the vibrations, and the polarisability is by Clausius and Mossotti's relation. A single permittivity is a mean over directions, and the single index and the reflectance follow from the mean electronic permittivity. The principal indices are listed lowest first, and the birefringence is their spread.", "Tensors have x along a and y in the plane of a and b, and a Born tensor is that of the atom at its site's listed position, with a row for each direction of the field. An element's sites are numbered in the structure's order.", "The listed frequencies are harmonic, at Γ and transverse, with each degenerate set given once. Stability away from Γ wasn't calculated.", "The remaining notes are on the crystal's structure and ground state.", "The gap in r²SCAN is typically 20 to 30% too narrow, by our tests."], "values": {"static_permittivity": 5.67, "electronic_permittivity": 2.45, "ionic_permittivity": 3.23, "refractive_index": 1.56, "principal_refractive_indices": [1.548, 1.561, 1.582], "birefringence": 0.035, "reflectance_below_the_gap": 0.048, "electronic_polarisability_Å3_per_formula_unit": 13.9, "static_permittivity_tensor": [[5.56, 0.04, 0.48], [0.04, 5.97, -0.18], [0.48, -0.18, 5.49]], "electronic_permittivity_tensor": [[2.45, 0.02, 0.02], [0.02, 2.48, 0.03], [0.02, 0.03, 2.41]], "born_charges_e": [{"site": "Na", "mean": 1.14, "tensor": [[1.17, 0.01, 0], [-0.01, 1.05, 0], [-0.05, -0.04, 1.2]]}, {"site": "Zn1", "mean": 2.11, "tensor": [[2.22, 0.01, -0.02], [-0.04, 2.1, -0.08], [0.19, -0.09, 2.02]]}, {"site": "Zn2", "mean": 2.07, "tensor": [[2.11, -0.02, -0.13], [0.25, 2.05, 0.14], [0.13, -0.03, 2.04]]}, {"site": "H", "mean": 0.75, "tensor": [[0.34, 0.19, 0.09], [0.27, 1.32, 0.32], [0.19, 0.53, 0.59]]}, {"site": "P1", "mean": 3.25, "tensor": [[3.38, 0.19, 0.35], [-0.24, 3.26, -0.05], [-0.29, 0.03, 3.12]]}, {"site": "P2", "mean": 3.37, "tensor": [[3.38, 0.14, 0.41], [-0.14, 3.52, -0.01], [-0.16, 0.27, 3.21]]}, {"site": "O1", "mean": -1.55, "tensor": [[-1.88, -0.48, -0.49], [-0.36, -1.59, -0.22], [-0.41, -0.26, -1.18]]}, {"site": "O2", "mean": -1.67, "tensor": [[-1.35, -0.32, 0.02], [-0.35, -2.39, 0.35], [0.05, 0.28, -1.27]]}, {"site": "O3", "mean": -1.67, "tensor": [[-1.6, -0.19, -0.53], [-0.18, -1.37, 0.43], [-0.44, 0.33, -2.04]]}, {"site": "O4", "mean": -1.41, "tensor": [[-1.0, -0.08, 0.18], [-0.03, -1.36, -0.41], [0.35, -0.49, -1.87]]}, {"site": "O5", "mean": -1.58, "tensor": [[-2.44, 0.27, 0.25], [0.34, -1.08, -0.14], [0.35, -0.15, -1.22]]}, {"site": "O6", "mean": -1.64, "tensor": [[-1.01, -0.05, -0.22], [-0.03, -2.12, 0.5], [-0.22, 0.39, -1.79]]}, {"site": "O7", "mean": -1.55, "tensor": [[-2.21, 0.37, 0.07], [0.45, -1.11, -0.01], [0.16, -0.03, -1.32]]}, {"site": "O8", "mean": -1.62, "tensor": [[-1.1, -0.04, 0.02], [0.06, -2.28, -0.82], [0.15, -0.72, -1.49]]}], "infrared_active_frequencies_cm-1": [90, 97, 112, 115, 119, 150, 155, 163, 173, 205, 209, 226, 237, 257, 282, 312, 317, 341, 415, 426, 469, 479, 538, 560, 577, 594, 603, 629, 797, 905, 945, 1006, 1038, 1052, 1080, 1103, 1126, 1257, 3147], "permittivity_that_each_adds": [0.06, 0.06, 0.07, 0.16, 0.06, 0.31, 0.15, 0.52, 0.01, 0.3, 0.14, 0.22, 0.03, 0.07, 0.03, 0.09, 0.05, 0.1, 0.04, 0.03, 0.01, 0.03, 0.04, 0.04, 0.06, 0.02, 0.02, 0.04, 0.02, 0.03, 0.05, 0.05, 0.08, 0.1, 0.04, 0.03, 0.04, 0.01, 0.02], "other_optical_frequencies_cm-1": [65, 77, 90, 96, 105, 121, 122, 131, 148, 154, 157, 183, 196, 225, 235, 243, 266, 290, 306, 329, 355, 399, 423, 471, 488, 525, 557, 584, 594, 608, 634, 794, 910, 938, 999, 1011, 1061, 1076, 1083, 1143, 1293, 3092], "highest_polar_longitudinal_frequency_cm-1": 3192}, "structure": {"cell": {"a": 5.107, "b": 8.599, "c": 8.774, "alpha": 96.76, "beta": 100.57, "gamma": 106.01}, "sites": [["Na", "2i", 0.0881, 0.3126, 0.3073], ["Zn", "2i", 0.1729, 0.8826, 0.1071], ["Zn", "2i", 0.2759, 0.3874, 0.7386], ["H", "2i", 0.4164, 0.9292, 0.6244], ["P", "2i", 0.3436, 0.7436, 0.4194], ["P", "2i", 0.408, 0.25, 0.06], ["O", "2i", 0.0896, 0.5937, 0.3469], ["O", "2i", 0.2244, 0.1153, 0.1297], ["O", "2i", 0.2258, 0.2376, 0.8911], ["O", "2i", 0.2941, 0.814, 0.5834], ["O", "2i", 0.3078, 0.7719, 0.9487], ["O", "2i", 0.368, 0.8804, 0.3205], ["O", "2i", 0.3881, 0.3049, 0.551], ["O", "2i", 0.4394, 0.4133, 0.1619]], "relaxed_in": "r²SCAN", "starting_structure": "a measured one from the Crystallography Open Database"}, "ground_state": {"method": "r²SCAN", "program": "dft", "energy_above_hull_meV_per_atom": 0, "magnetic_order": "none"}, "notes_on_the_results": {"notes": ["Of the 3.23 that the ions add to the mean permittivity, 0.52 comes from the vibration at 163 cm⁻¹ (kinetic energy 43% Na, 41% O and 12% Zn), 0.31 from that at 150 cm⁻¹ (75% Na and 17% O) and 0.30 from that at 205 cm⁻¹ (41% O, 29% Zn and 19% Na). The lowest vibration that adds 0.1 or more is at 115 cm⁻¹ (68% O, 16% Zn and 11% Na), and adds 0.16. The polar vibrations' mean frequency, weighted by what each adds and taken over inverse squares, is 189 cm⁻¹. That leaves out those under 97 cm⁻¹, which together add only 0.06.", "The lowest optical vibration's kinetic energy is 46% Zn, 37% O and 16% P, and the highest one's 94% H.", "The structure's symmetry forbids piezoelectricity."], "on_the_method": {"known_error": "In our tests against measurements, in r²SCAN, electronic permittivities of main-group and closed-shell compounds were typically 4% too high (65 crystals), and static ones under 20 were 4% off (85, mostly measured at room temperature), but no tested crystal was molecular or hydrogen-bonded."}}, "run_times": {"this_property": ["r²SCAN DFPT Γ-point phonons, permittivity and Born charges with their ground state (28 atoms, 36 k-points, further k-points of its own for the field's response): 2.2 min on 16 vCPUs (Intel Xeon)."]}}